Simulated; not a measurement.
{"material": "amorphous Y₀.₈B₀.₂O₁.₅ on 4H-SiC", "family": "amorphous insulators on GaN and silicon carbide", "design": {"channel": "4H-SiC", "host": "Y", "guest": "B", "share": 0.2, "nitrogen": 0}, "what": "one cell of amorphous Y₀.₈B₀.₂O₁.₅", "formula": "Y32B8O60", "method": "Quenched from the melt with the learned potential PET-MAD, which also gave the vibrations, and relaxed with its cell in r²SCAN (our DFT code). The gap with vibrations is from one snapshot, so its difference from the gap at rest is noisy. A gap is at Γ. It passes over one filled level for every 20 anions, and up to as many empty ones that are spread over fewer than ten atoms. The optical permittivity is from r²SCAN in VASP.", "check_against_measurements": {"summary": "Barriers for holes were compared with 18 photoemission values from three groups, mostly of simple oxides on GaN. A change of insulator within one group's values was 0.63 eV off, against 1.03 eV for predicting no change, but among the metal oxides alone it was hardly better than predicting no change. Barriers for electrons failed the same check (1.6 eV off, no better than no change), and oxynitrides, the interface's own dipole and the other properties are unchecked.", "properties": {"barrier for holes": {"bar": "missed, with an error in a change of 0.63 eV, where 0.5 was allowed and predicting no change gives 1.03", "least_change_taken_as_resolved": "0.65 eV"}}, "failed": {"barrier for electrons": "an error in a change of 1.63 eV, against a bar of 0.50 and 1.60 for predicting no change"}}, "known_limit": "Against 12 measured cases on GaN and SiC, ten of this method's conduction edges were within about 0.8 eV, as often high as low. MgO's was about 3 eV too low, and that of an oxide of Al and Ti 1.5 eV too high. So a change in the barrier for electrons between insulators was no better than predicting none.", "caveats": ["By our own rule, a cell is partly crystallised if its cations' strongest Bragg peak is over half a perfect crystal's. Glassy ones have 0.15 to 0.4 of it, and some lie between.", "The hybrid's gaps of these glasses can miss those of real films by about 2 eV either way. Silica's is 9.9 eV against a measured 8.9 (Afanas'ev and Stesmans, 2000), and MgO's barriers on GaN are 2.3 eV for holes and 0.1 for electrons, against a measured 1.2 and 2.8 (Supardan and colleagues, 2019)."], "quench_ps": 13.8, "partly_crystallised": false, "density_g_cm3": 4.598, "optical_permittivity_zz": 3.509, "gap_ev": {"r2scan": 4.237, "hse06": 5.247, "dielectric_dependent_pbe0": 6.297, "dielectric_dependent_pbe0_with_vibrations": 6.154}, "cations": {"B": {"anions_around": 3.125, "median_bond_angstrom": 1.373}, "Y": {"anions_around": 6.375, "median_bond_angstrom": 2.315}}, "largest_force_left_ev_angstrom": 0.05, "structure_from_learned_potential": {"lattice_angstrom": [[11.25, 0.0, 0.0], [0.0, 11.25, 0.0], [0.0, 0.0, 11.25]], "sites_fractional": [["B", 0.0724, 0.2219, 0.0628], ["Y", 0.4528, 0.9686, 0.3263], ["B", 0.2989, 0.4357, 0.1632], ["Y", 0.2326, 0.0046, 0.0531], ["Y", 0.2529, 0.4959, 0.7026], ["O", 0.7882, 0.909, 0.6657], ["O", 0.2763, 0.0028, 0.2528], ["Y", 0.091, 0.4623, 0.0013], ["O", 0.1146, 0.8594, 0.1618], ["O", 0.3435, 0.3214, 0.7316], ["O", 0.1005, 0.1351, 0.1445], ["O", 0.1556, 0.6405, 0.0546], ["O", 0.0525, 0.8434, 0.916], ["Y", 0.8977, 0.2294, 0.871], ["O", 0.0756, 0.9136, 0.6452], ["O", 0.811, 0.8004, 0.1433], ["O", 0.2123, 0.2948, 0.4614], ["O", 0.9793, 0.4418, 0.2993], ["Y", 0.9517, 0.9477, 0.787], ["O", 0.1728, 0.671, 0.3723], ["Y", 0.3124, 0.7514, 0.52], ["O", 0.6454, 0.9968, 0.4227], ["B", 0.4791, 0.2141, 0.1261], ["O", 0.7778, 0.4769, 0.6222], ["Y", 0.3892, 0.3008, 0.538], ["O", 0.5629, 0.1607, 0.1933], ["Y", 0.4878, 0.5666, 0.4048], ["Y", 0.6195, 0.1964, 0.416], ["O", 0.9691, 0.2874, 0.076], ["O", 0.9372, 0.8678, 0.3872], ["O", 0.7216, 0.2553, 0.9999], ["O", 0.6007, 0.3865, 0.8786], ["O", 0.1392, 0.2485, 0.9651], ["Y", 0.6838, 0.056, 0.0604], ["O", 0.8051, 0.0406, 0.8979], ["Y", 0.9492, 0.5284, 0.7005], ["Y", 0.2476, 0.2032, 0.2952], ["Y", 0.6338, 0.7188, 0.1646], ["O", 0.6653, 0.6301, 0.346], ["O", 0.9085, 0.4304, 0.8757], ["Y", 0.0827, 0.9699, 0.3133], ["O", 0.2073, 0.3911, 0.229], ["O", 0.3621, 0.1786, 0.1141], ["O", 0.772, 0.2385, 0.7295], ["O", 0.9056, 0.7374, 0.7034], ["Y", 0.3713, 0.002, 0.7034], ["Y", 0.0716, 0.2133, 0.5781], ["Y", 0.7783, 0.9219, 0.2967], ["O", 0.3805, 0.5954, 0.8421], ["O", 0.691, 0.7248, 0.6982], ["Y", 0.0233, 0.7537, 0.5201], ["O", 0.2934, 0.4208, 0.0382], ["O", 0.328, 0.8195, 0.7322], ["Y", 0.7903, 0.4848, 0.4303], ["O", 0.1174, 0.5493, 0.8342], ["O", 0.5567, 0.1874, 0.6122], ["O", 0.5268, 0.8249, 0.9525], ["O", 0.391, 0.5, 0.2112], ["O", 0.9553, 0.5755, 0.4953], ["Y", 0.5062, 0.7353, 0.7755], ["Y", 0.6426, 0.364, 0.6813], ["Y", 0.2024, 0.7279, 0.8586], ["O", 0.4139, 0.7538, 0.335], ["O", 0.3272, 0.5001, 0.5141], ["O", 0.4224, 0.9222, 0.5155], ["O", 0.5997, 0.9139, 0.1928], ["B", 0.9082, 0.4767, 0.208], ["Y", 0.9082, 0.238, 0.2696], ["Y", 0.2643, 0.7183, 0.2025], ["Y", 0.9867, 0.7509, 0.0762], ["O", 0.646, 0.5849, 0.0278], ["O", 0.7926, 0.282, 0.4155], ["O", 0.8185, 0.0788, 0.2017], ["O", 0.5106, 0.3078, 0.0474], ["O", 0.0029, 0.1313, 0.7462], ["O", 0.0425, 0.1493, 0.3851], ["O", 0.4919, 0.685, 0.5716], ["O", 0.1765, 0.8986, 0.4701], ["O", 0.7961, 0.4272, 0.2099], ["Y", 0.4682, 0.5142, 0.0016], ["B", 0.1554, 0.9646, 0.572], ["B", 0.4324, 0.7905, 0.0165], ["Y", 0.7712, 0.4478, 0.0126], ["O", 0.42, 0.1747, 0.3876], ["O", 0.3039, 0.0647, 0.8797], ["O", 0.5484, 0.9286, 0.719], ["O", 0.2124, 0.07, 0.5933], ["O", 0.937, 0.5467, 0.1108], ["O", 0.3179, 0.8357, 0.0117], ["Y", 0.6014, 0.8507, 0.55], ["B", 0.7935, 0.7858, 0.6917], ["O", 0.5594, 0.165, 0.8958], ["B", 0.6055, 0.2748, 0.9469], ["Y", 0.6717, 0.0756, 0.7462], ["Y", 0.1341, 0.4867, 0.4284], ["Y", 0.3438, 0.2447, 0.9134], ["O", 0.4406, 0.6946, 0.0936], ["O", 0.5648, 0.3955, 0.4786], ["O", 0.0818, 0.4033, 0.6247], ["O", 0.1654, 0.6628, 0.6308]]}, "structure_after_r2scan": {"lattice_angstrom": [[11.491, 0.156, -0.215], [0.156, 11.276, 0.108], [-0.215, 0.108, 10.853]], "sites_fractional": [["B", 0.0679, 0.22, 0.0683], ["Y", 0.4484, 0.9606, 0.3294], ["B", 0.2895, 0.4337, 0.1584], ["Y", 0.2001, 0.9846, 0.0361], ["Y", 0.2512, 0.4891, 0.7052], ["O", 0.7916, 0.9017, 0.6664], ["O", 0.2747, 0.0009, 0.2425], ["Y", 0.084, 0.4604, 0.0062], ["O", 0.1043, 0.8546, 0.1718], ["O", 0.3237, 0.3046, 0.729], ["O", 0.0947, 0.1264, 0.1479], ["O", 0.1448, 0.6393, 0.0591], ["O", 0.0687, 0.8657, 0.9225], ["Y", 0.8963, 0.2276, 0.8717], ["O", 0.0823, 0.911, 0.647], ["O", 0.8116, 0.8022, 0.14], ["O", 0.2203, 0.2919, 0.4535], ["O", 0.9618, 0.4462, 0.2877], ["Y", 0.9557, 0.9539, 0.7801], ["O", 0.1667, 0.6657, 0.3776], ["Y", 0.3217, 0.7477, 0.5357], ["O", 0.6466, 0.9908, 0.4323], ["B", 0.4917, 0.232, 0.1295], ["O", 0.781, 0.4836, 0.6101], ["Y", 0.3941, 0.2981, 0.5379], ["O", 0.5798, 0.1779, 0.1963], ["Y", 0.4863, 0.5688, 0.4046], ["Y", 0.6184, 0.1913, 0.4081], ["O", 0.9674, 0.2872, 0.0801], ["O", 0.9439, 0.8766, 0.391], ["O", 0.7268, 0.265, 0.9968], ["O", 0.6041, 0.3828, 0.8567], ["O", 0.1359, 0.2473, 0.972], ["Y", 0.6891, 0.0639, 0.0614], ["O", 0.8126, 0.0413, 0.9014], ["Y", 0.9512, 0.5279, 0.6938], ["Y", 0.2565, 0.1982, 0.2861], ["Y", 0.6362, 0.7306, 0.1419], ["O", 0.6563, 0.6443, 0.3404], ["O", 0.904, 0.4267, 0.8657], ["Y", 0.0792, 0.9806, 0.3156], ["O", 0.1931, 0.3951, 0.2165], ["O", 0.377, 0.2059, 0.1301], ["O", 0.7787, 0.227, 0.7166], ["O", 0.9168, 0.7353, 0.7193], ["Y", 0.3847, 0.9932, 0.7182], ["Y", 0.0945, 0.2133, 0.5881], ["Y", 0.7778, 0.9161, 0.3065], ["O", 0.375, 0.5921, 0.8449], ["O", 0.7066, 0.7188, 0.719], ["Y", 0.0368, 0.751, 0.515], ["O", 0.2881, 0.4223, 0.0292], ["O", 0.3394, 0.815, 0.7418], ["Y", 0.7918, 0.4989, 0.4144], ["O", 0.1143, 0.5431, 0.8331], ["O", 0.5583, 0.1871, 0.6126], ["O", 0.5114, 0.8278, 0.9707], ["O", 0.381, 0.4884, 0.2161], ["O", 0.9557, 0.583, 0.4877], ["Y", 0.5244, 0.7208, 0.7981], ["Y", 0.6567, 0.3615, 0.6612], ["Y", 0.2023, 0.7236, 0.8496], ["O", 0.4009, 0.753, 0.3455], ["O", 0.3274, 0.502, 0.5175], ["O", 0.4307, 0.9164, 0.5253], ["O", 0.6024, 0.918, 0.193], ["B", 0.8918, 0.4884, 0.1904], ["Y", 0.9008, 0.2407, 0.2759], ["Y", 0.2547, 0.7186, 0.2098], ["Y", 0.9838, 0.7548, 0.0701], ["O", 0.6263, 0.6054, 0.9791], ["O", 0.7785, 0.2952, 0.4069], ["O", 0.8201, 0.077, 0.2144], ["O", 0.5171, 0.3158, 0.0355], ["O", 0.0117, 0.1331, 0.7526], ["O", 0.0348, 0.1552, 0.3993], ["O", 0.5023, 0.6756, 0.5853], ["O", 0.185, 0.896, 0.4708], ["O", 0.7772, 0.4572, 0.1902], ["Y", 0.4584, 0.5137, 0.0096], ["B", 0.1644, 0.9588, 0.5768], ["B", 0.4203, 0.785, 0.029], ["Y", 0.758, 0.4624, 0.9825], ["O", 0.4227, 0.1635, 0.3876], ["O", 0.3062, 0.0595, 0.8924], ["O", 0.5613, 0.9167, 0.7356], ["O", 0.2231, 0.0593, 0.6038], ["O", 0.9254, 0.5552, 0.0906], ["O", 0.3061, 0.8242, 0.0183], ["Y", 0.6066, 0.8391, 0.56], ["B", 0.8039, 0.7807, 0.7045], ["O", 0.5715, 0.1612, 0.8975], ["B", 0.6105, 0.2771, 0.9373], ["Y", 0.6743, 0.0721, 0.741], ["Y", 0.1306, 0.4795, 0.4162], ["Y", 0.3329, 0.2401, 0.9205], ["O", 0.4371, 0.6873, 0.1086], ["O", 0.5557, 0.3918, 0.4715], ["O", 0.0854, 0.4068, 0.6135], ["O", 0.1748, 0.6697, 0.6448]]}, "run_times": ["r²SCAN and HSE06 on the channel's crystal in our DFT code (8 atoms): 8 s on 16 vCPUs (Intel Xeon).", "melt, quench and vibrations of the glass with PET-MAD, 6 runs (100 atoms): 907 to 968 s each on 4 vCPUs (Intel Xeon).", "r²SCAN relaxation of the glass in our DFT code, 6 runs (100 atoms): 92 to 464 s each on 16 vCPUs (AMD EPYC, Intel Xeon).", "levels of the glass in our DFT code, once with HSE06 and twice with dielectric-dependent PBE0, 6 runs (100 atoms): 196 to 310 s each on 16 vCPUs (AMD EPYC, Intel Xeon).", "melt and quench of the insulator on the channel with PET-MAD, 10 runs (280 atoms): 703 to 1,833 s each on 16 vCPUs (AMD EPYC).", "r²SCAN relaxation of the stack in our DFT code, 10 runs (376 atoms): 178 to 495 s each on 16 vCPUs (AMD EPYC, Intel Xeon)."]}